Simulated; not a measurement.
{"formula": "TlVO3", "space_group": "Pbcm", "property": "Seebeck coefficient against doping and temperature", "of": {"carriers": "electrons"}, "method": {"name": "Boltzmann equation at a constant relaxation time, on r²SCAN's bands with spin–orbit coupling", "program": "The DFT code and BoltzTraP2 26.3.1", "known_error": "In our only tests with gaps over 1 eV in r²SCAN, on three oxides and TiCoSb, whose gaps reach 2.2 eV, it fell short of all 14 measured coefficients, typically by a third. Our checks add no k-points between the lines that a note describes, so a value can occasionally be off by several times what they show, above all where many bands cross near an edge, as in a supercell."}, "notes": ["Each mass is that of one parabolic band with as many electrons and the same conductivity or Seebeck coefficient.", "The values without an axis are for grains of all orientations side by side.", "While one sign of carrier conducts, the coefficient depends on how the relaxation time changes with energy, and not on its length. The second set of values has scattering in proportion to the density of states, which in doped crystals missed measurements by more, nearly always falling short, and sometimes had the wrong sign.", "Doping only moves the Fermi level in the static crystal's bands, which is crude at 10²¹ per cm³. Phonon drag and polarons are left out, and whether the crystal can be so doped or so heated isn't calculated.", "The remaining notes are on the crystal's structure and ground state.", "In our tests on thirteen oxides of pentavalent V, the gap in r²SCAN was from 13% narrower than the measured one to 30% wider, and more often wider."], "caution": "Some of these results are doubtful; see the notes after them.", "values": {"net_doping_per_cm3": [1e+18, 1e+19, 1e+20, 1e+21], "seebeck_coefficient_microvolt_per_K": {"300 K": [-736, -538, -342, -164], "600 K": [-811, -612, -414, -218], "900 K": [-840, -641, -443, -244]}, "seebeck_coefficient_with_scattering_by_density_of_states_microvolt_per_K": {"300 K": [-669, -471, -277, -120], "600 K": [-787, -588, -392, -207], "900 K": [-833, -635, -437, -243]}, "seebeck_coefficient_by_axis_microvolt_per_K": {"a": {"300 K": [-694, -496, -300, -128], "600 K": [-786, -587, -390, -198], "900 K": [-825, -627, -428, -232]}, "b": {"300 K": [-720, -522, -326, -142], "600 K": [-783, -584, -386, -188], "900 K": [-808, -610, -411, -211]}, "c": {"300 K": [-772, -574, -378, -197], "600 K": [-841, -643, -445, -246], "900 K": [-864, -666, -468, -267]}}, "conductivity_over_relaxation_time_1e18_per_ohm_m_s": {"300 K": [0.005, 0.05, 0.5, 4.5], "600 K": [0.004, 0.04, 0.4, 3.8], "900 K": [0.0035, 0.035, 0.35, 3.4]}, "conductivity_over_relaxation_time_by_axis_1e18_per_ohm_m_s": {"a": {"300 K": [0.0014, 0.014, 0.14, 0.98], "600 K": [0.00086, 0.0086, 0.085, 0.76], "900 K": [0.00068, 0.0068, 0.068, 0.64]}, "b": {"300 K": [0.0083, 0.083, 0.81, 6.9], "600 K": [0.0055, 0.055, 0.55, 4.9], "900 K": [0.0042, 0.042, 0.41, 3.8]}, "c": {"300 K": [0.0054, 0.054, 0.54, 5.5], "600 K": [0.0057, 0.057, 0.57, 5.8], "900 K": [0.0057, 0.057, 0.57, 5.7]}}, "fermi_level_above_the_conduction_band_bottom_eV": {"300 K": [-0.16, -0.1, -0.04, 0.04], "600 K": [-0.38, -0.26, -0.14, -0.01], "900 K": [-0.6, -0.43, -0.25, -0.06]}, "conductivity_mass_in_electron_masses": {"300 K": [5.6, 5.6, 5.7, 6.3], "600 K": [7.0, 7.0, 7.0, 7.4], "900 K": [8.0, 8.0, 8.0, 8.3]}, "seebeck_mass_in_electron_masses": {"300 K": [6.6, 6.6, 6.6, 6.9], "600 K": [5.8, 5.8, 5.8, 5.6], "900 K": [4.9, 4.9, 4.8, 4.6]}, "highest_power_factor_over_relaxation_time_1e10_W_per_m_K2_s": {"300 K": 12, "600 K": 18, "900 K": 20}, "doping_at_that_power_factor_per_cm3": {"300 K": 1e+21, "600 K": 1e+21, "900 K": 1e+21}, "seebeck_coefficient_at_that_power_factor_microvolt_per_K": {"300 K": -164, "600 K": -218, "900 K": -244}, "gap_of_these_bands_eV": 3.07}, "structure": {"cell": {"a": 5.226, "b": 11.092, "c": 5.749}, "sites": [["Tl", "4d", 0.0662, 0.0968, 0.25], ["V", "4d", 0.4658, 0.8342, 0.25], ["O", "4c", 0.4255, 0.25, 0], ["O", "4d", 0.1507, 0.8445, 0.25], ["O", "4d", 0.4116, 0.4697, 0.25]], "relaxed_in": "r²SCAN", "starting_structure": "a calculated one from the Materials Project"}, "ground_state": {"method": "r²SCAN", "program": "dft", "energy_above_hull_meV_per_atom": 2, "magnetic_order": "none"}, "notes_on_the_results": {"notes": ["The electrons are so heavy that they may hop rather than move in bands, which the calculation assumes.", "The bands have a gap of 3.07 eV, against a gap of 3.11 eV without spin–orbit coupling.", "Within 0.3 eV of their bottom, the conduction bands have minima at the zone-boundary point k = (0.5, 0, 0) (one valley), at the zone-boundary point k = (0, 0.5, 0) (one valley, 0.07 eV higher), at the zone-boundary point k = (0.5, 0, 0) (one valley, 0.28 eV higher) and at the zone-boundary point k = (0, 0.5, 0.5) (one valley, 0.29 eV higher). Here k is in the reciprocal axes of the conventional cell. Valleys with a barrier of under 15 meV between them count as one. Where two bands cross, the interpolation can make the crossing look like a valley.", "The sums count the calculated bands' states within 1.2 eV of the band edges, with BoltzTraP2's limit on the Fermi function's argument (fd._FD_XMAX) set to 60. For the second set, our script finds the mean squared velocity at each energy in bins of 0.005 meV, on up to eight randomly shifted k-meshes.", "BoltzTraP2 interpolated the bands from 1,071 k-points that symmetry leaves distinct, and misses further points near the edges by about 1 meV. The crystal's lattice planes lie up to 11.1 Å apart, so each k-point near a band edge was put on a line of 16 across the zone, at right angles to those planes. As a check, the sums were repeated with lines of half as many, and with a Fourier series that is smoother from one line to the next, each time with other random shifts. That changes the given tables of Seebeck coefficients and conductivities by 5% or less, with a coefficient's size taken as at least 86 μV/K and at most 500.", "The highest power factor is sought among the dopings of 10¹⁷ to 10²¹ per cm³ that give the coefficient the carriers' own sign, and leave the Fermi level within 0.5 eV of the gap. At 300, 600 and 900 K it is still rising at one of those limits."]}, "run_times": {"this_property": ["r²SCAN+SOC single point with band energies, 3 runs (20 atoms, 24 k-points): from 47 s (bands at 33 k-points) to 68 s (bands at 98 k-points) on 16 vCPUs, summing to 2.8 min.", "r²SCAN+SOC single point with band energies, 4 runs (20 atoms, 24 k-points, bands at 210 k-points): 1.9 to 3.4 min each on 16 vCPUs (Intel Xeon), summing to 9.6 min.", "BoltzTraP2, band interpolation and Boltzmann transport, 3 runs (20 atoms, 21 bands): from 27 s (564 irreducible k-points) to 34 s (1,071 irreducible k-points) on 4 vCPUs (AMD EPYC), summing to 91 s.", "BoltzTraP2, band interpolation and search for valleys (20 atoms, 21 bands, 237 irreducible k-points): 3 s on 4 vCPUs (Intel Xeon).", "Together these used 3.4 vCPU-hours."]}}